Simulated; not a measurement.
{"formula": "YGe", "space_group": "Cmcm", "property": "dilute substitutional solute", "of": {"solute": "P"}, "method": {"name": "r²SCAN supercell, relaxed in a fixed cell and corrected for its strain", "program": "dft", "known_error": "In pure non-magnetic metals, plain r²SCAN missed 22 measured heats of solution by 0.13 eV on average and up to 0.5, 32 changes of volume by 0.6 Å³ and up to 3.8, with transition metals' the worst, and 18 bindings with a vacancy by 0.07 eV and up to 0.2, and all three heats at saturation were 0.3 to 0.7 eV too high; no compound was checked."}, "notes": ["One atom of P took the place of one of Ge or Y in a supercell of 48 atoms that repeats every 10.7 Å, and the atoms were relaxed in the fixed cell. Each of two unlike sites was calculated."], "values": {"replaces": "Ge", "heat_of_solution_from_its_element_eV": -1.4, "chemical_potential_of_the_replaced_atom_for_that_heat_from_its_element_eV": -0.73, "heat_of_solution_at_saturation_eV": 1.12, "change_of_volume_Å3_per_solute_atom": -2.8}, "structure": {"cell": {"a": 4.286, "b": 10.729, "c": 3.955}, "sites": [["Y", "4c", 0, 0.1384, 0.25], ["Ge", "4c", 0, 0.4152, 0.25]], "relaxed_in": "r²SCAN", "starting_structure": "a calculated one from the Materials Project"}, "ground_state": {"method": "r²SCAN", "program": "dft", "energy_above_hull_meV_per_atom": 0, "magnetic_order": "none"}, "notes_on_the_results": {"notes": ["Its heat of solution on Ge is −1.40 eV, counted from black P (space group Cmce; measured enthalpies usually start from red P or else from white P, which lies higher), so dissolving it gives off heat. That is for the growth of the host that favours the solute most, with a chemical potential, counted from the element at 0 K, of −0.73 eV for Ge, in equilibrium with solid Y₄Ge₃ (structure by analogy). The heat would be 0.85 eV on Y, in the growth that favours each. So those differences needn't be site preferences. The P prefers the site of Ge to that of Y by 2.76 eV where the host is grown poorest in Ge, and the site of Ge to that of Y by 1.74 eV where it is poorest in Y. At saturation the heat on Ge is 1.12 eV, with chemical potentials, counted from the elements at 0 K, of −2.01 eV for P and −0.22 eV for Ge, in equilibrium with solid YP from the Materials Project. The higher the heat at saturation, the less dissolves.", "With the P on Ge, relaxing moves the nearest atoms: 2 Ge by 0.14 Å outwards; 7 Y by between 0.08 Å inwards and 0.03 Å outwards. The P ends 0.19 Å off the site, and as nearest neighbours has 7 Y at 2.80 to 3.28 Å and 2 Ge at 2.96 Å. By the cell's stress and the host's bulk modulus, each atom of P would shrink the crystal by 2.8 Å³, or 12% of a mean atom's volume. This state has no moments, and no run started with one on the solute.", "On Y the P would change the volume by +2.3 Å³, ends 1.28 Å off the site, and has 1 Ge at 2.26 Å.", "No site between the atoms was calculated. Each cell was relaxed again after the P had been pushed 0.3 Å off its place, so that no symmetry could hold it. That gained no more than 0.02 eV. A lower form may still have been missed. Zero-point motion and the entropy of vibrations are left out."]}, "run_times": {"this_property": ["Choice of a supercell: 3 s on 16 vCPUs (Intel Xeon).", "r²SCAN single point, 3 runs (4 atoms, 1,728 k-points): 14 to 15 s each on 4 vCPUs (AMD EPYC), summing to 44 s.", "r²SCAN single point, 2 runs (48 atoms, 144 k-points): 93 s to 1.8 min each on 16 vCPUs (AMD EPYC).", "r²SCAN relaxation in a fixed cell, 6 runs (48 atoms, 16 k-points): from 32 s (4 steps) to 99 s (6 steps) on 16 vCPUs (AMD EPYC), summing to 5.7 min.", "Together these used 2.5 vCPU-hours.", "Its runs, timed or not, include those on the perfect crystal, but not any shared ones behind its elements' energies and its competing phases."]}}